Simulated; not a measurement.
{"title": "H• breaking the C–Si dimer bond of (*Si)₂(*SiH)CH, from the C side, on Si(100)-(2×1), with one H on each dimer atom", "sort": "a radical's attack on a dimer bond", "process": "chemical etching, by neutral molecules or atoms in a vacuum, with no ions, light or solvent", "equation": "(*Si)₂(*SiH)CH + H(g) → (*Si)₂CH₂ + *SiH•", "notation": "A star marks an atom that is bound to the rest of the solid, a dot a dangling bond, and (g) one molecule or atom in the gas.", "surface": "Si(100)-(2×1), with one H on each dimer atom. C took the place of the reacting Si atom.", "molecules": ["H, hydrogen atom"], "series": [{"series": "A radical breaks one of a surface atom's bonds (the etchant: H; the surface: Si(100)-(2×1), with one H on each dimer atom; the site: 1; the atom's end groups: H; the atom's bonds to the solid: 3; the atom that the radical attacks: the reacting one; the reacting element: C; the kind of bond: one to the solid)", "what_changes": "the bond", "here": "to *SiH (a dimer bond)"}, {"series": "A radical breaks one of a surface atom's bonds (the etchant: H; the surface: Si(100)-(2×1), with one H on each dimer atom; the site: 1; the bond: to *SiH (a dimer bond); the atom's end groups: H; the atom's bonds to the solid: 3; the atom that the radical attacks: the reacting one)", "what_changes": "the reacting element", "here": "C"}], "method": {"slab": "The slab was cut from the bulk crystal, with 7 atomic layers and an H-capped back. The lowest 2 layers and their H are held. For this record DFT relaxed all but the 32 held atoms of the slab's 80 (Si₅₅CH₂₄), in a periodic cell of 10.87 by 10.87 Å at 90° (1.18 nm²) that is 22.5 Å high. The cell's sides and the held atoms' places were set beforehand, with our DFT code, another plane-wave PAW code.", "dft": "Plane-wave PAW DFT in VASP 6.6.1, with a cutoff of 500 eV, a 2×2 mesh of k-points shifted from Γ by 0.5 and 0.5 of a step, Gaussian smearing of 0.01 eV and a dipole correction. Each gas is one molecule in a box, at the same cutoff. The PAW datasets are VASP's C_GW_new, H_GW and Si, whose projectors are applied in real space on slabs. Structures were converged on r²SCAN+rVV10's own forces, to 0.03 eV/Å unless a doubt says otherwise, by our optimiser, in which a learned potential only chooses the next point. Each energy is then a single point from a fresh start, with its total moment held at a whole number. Where a closed shell on a slab had orbitals that polarise easily, or a narrow gap, a start with opposed moments was tried too, and a triplet if that won, if the gap was narrow or, in r²SCAN+rVV10, if one atom had filled and empty levels close together. A molecule with a small gap was tried at other total moments. Other methods began from r²SCAN+rVV10's moments, and on a slab kept an open shell's total. The lowest state is given, and that search can miss a lower one. The values in HSE06-D3(BJ), rev-vdW-DF2 and RPBE are such single points on r²SCAN+rVV10's structures, and not those methods' own minima or saddles. RPBE has no dispersion term, so can put a state that dispersion binds, as it does a large adsorbed molecule, far too high. Short launches in RPBE start each run, seed its spins, and print the charges of r²SCAN+rVV10's orbitals, which they then hold still. Their energies and forces, of which VASP can warn, aren't used. HSE06's exact exchange is on VASP's coarser grid (PRECFOCK = Fast), which by an estimate puts about 1% of such cases off by 0.02 to 0.05 eV, or over 10% of a small value.", "search": "Paths were searched with the potential PET-MAD (PET-MAD-S 1.6, learned from r²SCAN without spin), with D3(BJ) added. From 1 choice of reacting atoms it relaxed 80 poses with the bonds half made, tried to climb from 2 of them to saddles, and drove the bonds from 26 other starts, and found 0 paths. A path, or another reaction altogether, may exist. Beside those counts, a second search from 22 new starts, with another learned potential, offered DFT no further path. Paths that begin after some other reaction were refused. Products with no other broken bond were also sought from every side of the bond. In a further try DFT led the etchant to the bond along 5 open lines, which PET-MAD had helped to choose. On a line, one of the etchant's atoms was held near points 0.2 Å apart while the rest relaxed roughly, and was then let go. Saddles were sought freely from the humps of any line that ended as asked. Of 5 starts, 2 gave the step's new bonds with no other change, and 3 took the etchant to another atom or bond. That gave no whole path that could be used.", "zero_point_terms": "They are harmonic, from the vibrations of 9 atoms at and around the reacting bonds, with all the others held. DFT's are from central differences of 0.03 Å, which soften the turning of an X–H, so that a free H₂'s or HF's reads up to about 200i cm⁻¹. "}, "known_errors": ["For five abstractions of H from silanes and germane by H or Br atoms in the gas, whose measured activation energies are 0.03 to 0.22 eV, r²SCAN+rVV10 and HSE06-D3(BJ) gave no barrier, and CCSD(T) on r²SCAN+rVV10's paths was 67% too low, so all missed our mark. The highest step of one atom's removal didn't predict the measured activation energies of eight whole etches of Si and SiO₂, and missed our mark. Three of those, all by halogens or their atoms, had a stage for which no path to a stable product was found, and the other five were off by 0.8 eV on average (about 80%). These checks, and any counts of repeated searches, are from calculations in our DFT code, another code. The quickest 26 of 28 steps that were searched afresh in both codes had the same sort of outcome, though in one a search found only a part of the path. Their r²SCAN+rVV10 barriers and other energies differed by a mean 0.018 eV (under 2%), and by at most 0.05 eV but for two reaction energies (0.13 and 0.28 eV), whose searches probably found different products. The other 2 weren't compared.", "In a random 44 steps with a whole barrier, a harder search from another seed moved that by a mean 0.04 eV (3%), and lowered no highest saddle by over 0.05 eV, but in two it found only a barrier 0.3 or 0.5 eV (5 or 48%) higher. Of eight with a partial or stray path, it lowered one by 1.05 eV (75% of those barriers' mean). Of 11 with no barrier, it gave a saddle in one. ", "Energies are electronic ones, extrapolated to no smearing, with no zero-point, thermal or entropy terms and no spin–orbit coupling. They hold for this slab and coverage, and the slab's size wasn't varied for this case.", "So the lack of a path doesn't show that this step is hard."], "doubts": ["Semilocal DFT spreads an unpaired electron too widely, which usually lowers a radical's barriers, and can remove them.", "This is the flat monohydride, whereas a wafer that was last cleaned in HF is rougher and richer in H."], "reacting_bonds": {"mechanism_searched": "The radical binds to the reacting C atom, and the bond parts. An attack on the bond's other atom is another step.", "where_the_product's_search_began": "directly", "bonds_to_form": ["C49–H81"], "bonds_to_break": ["C49–Si52"]}, "outcome": "No path for this step was found, so the barrier is unknown. The search ended thus: “The search with the potential found no path.” The product is the lowest that a separate search with the potential found, relaxed by DFT. One line along which DFT led the etchant did end with the step's bonds made and parted, though it gave no saddle that leads there. In r²SCAN+rVV10 its rough points rose by up to 0.23 eV, and its top lay at +0.11 eV from the reactants apart. So from that line's start the barrier is probably no higher than that rise.", "values": [{"quantity": "barrier", "definition": "No path was found.", "eV": null}, {"quantity": "reaction energy", "definition": "The energy of the surface after the step less that of the reactants apart. It's negative where the step releases energy.", "eV": {"r²SCAN+rVV10": -2.08, "HSE06-D3(BJ)": -2.07, "rev-vdW-DF2": -2.05, "RPBE": -1.87}, "agreement": "The slab's 3 methods with dispersion agree on the sign, and span 0.03 eV, or 1% of r²SCAN+rVV10's value. RPBE, without dispersion, has the same sign as r²SCAN+rVV10.", "zero_point_term_to_add_eV": {"r²SCAN+rVV10": 0.25}}], "states": {"about": "All of these are r²SCAN+rVV10's, unless a key names another method. An atom's number is its place in the cell, and a bonded neighbour is any atom within about 1.3 times the sum of the covalent radii, which at a saddle can be a mere contact. Energies count from the surface before the step, with any arriving gas far away. Stiff vibrations are the harmonic ones above 1300 cm⁻¹, of the atoms around the reacting bonds alone. An atom's moment is that within its Voronoi cell. A slab's gap and edges are those of the whole thin slab at its k-points, surface states and underside included, so they aren't the material's own. Those points omit Γ, so they can overstate even the slab's gap, and serve only to compare states. The dipole is the whole cell's, and is positive where its positive end is on top. Bader's charges are left out where their basins were doubtful, and on a slab with covalent bonds between like atoms, where their signs can mislead. Hirshfeld's are on another scale, and are usually several times smaller. ", "in_order": [{"state": "the surface before the step", "is": "a minimum", "lengths_Å": {"C49–Si52": 1.98}, "stiff_vibrations_per_cm": [2155, 3013], "bonded_neighbours_Å": {"C49": "H73 1.10, Si48 1.96, Si41 1.96, Si52 1.98", "Si52": "H76 1.49, C49 1.98, Si44 2.38, Si43 2.38"}, "hirshfeld_charges_e": {"C49": -0.25, "Si52": 0.16}, "gap_eV": {"r²SCAN+rVV10": 1.64, "HSE06-D3(BJ)": 2.08}, "band_edges_from_the_vacuum_eV": {"r²SCAN+rVV10": {"highest_filled": -5.2, "lowest_empty": -3.56}, "HSE06-D3(BJ)": {"highest_filled": -5.45, "lowest_empty": -3.37}}, "dipole_e_Å": 0.09}, {"state": "the arriving gas", "is": "an atom of H", "bonded_neighbours_Å": {"H81": "none"}, "hirshfeld_charges_e": {"H81": 0.0}, "moments_muB": {"molecule": 1.0, "H81": 1.0}}, {"state": "the surface after the step", "is": "a minimum", "energy_eV": -2.08, "lengths_Å": {"C49–H81": 1.1, "C49–Si52": 3.78}, "stiff_vibrations_per_cm": [1360, 2144, 2967, 3024], "bonded_neighbours_Å": {"C49": "H73 1.10, H81 1.10, Si41 1.94, Si48 1.94", "Si52": "H76 1.49, Si43 2.32, Si44 2.32", "H81": "C49 1.10"}, "hirshfeld_charges_e": {"C49": -0.23, "Si52": 0.09, "H81": 0.02}, "moments_muB": {"cell": 1.0, "Si52": 0.6}, "gap_eV": {"r²SCAN+rVV10": 1.27, "HSE06-D3(BJ)": 1.65}, "band_edges_from_the_vacuum_eV": {"r²SCAN+rVV10": {"highest_filled": -5.07, "lowest_empty": -3.8}, "HSE06-D3(BJ)": {"highest_filled": -5.28, "lowest_empty": -3.63}}, "dipole_e_Å": 0.09}]}, "structures": {"about": "Positions in Å of the reacting groups and the atoms that hold them, with the vacuum along +z. The minima and saddles are r²SCAN+rVV10's. The slab is periodic in its plane, so two bonded atoms may be printed a cell apart.", "the surface before the step": "Si41 4.05 6.49 13.69; Si43 3.98 1.49 13.70; Si44 6.66 4.18 13.70; Si48 1.67 4.10 13.69; C49 3.25 4.91 14.53; Si52 4.64 3.52 14.76; H73 2.97 5.18 15.56; H76 4.81 3.35 16.23", "the surface after the step": "Si41 3.97 6.58 13.71; Si43 4.02 1.39 13.70; Si44 6.76 4.13 13.70; Si48 1.57 4.19 13.71; C49 2.77 5.38 14.65; Si52 5.43 2.72 14.98; H73 2.16 5.99 15.33; H76 6.21 1.94 16.00; H81 3.41 4.75 15.29"}, "run_times": ["r²SCAN+rVV10 relaxation in VASP, with the learned potential PET-MAD choosing the steps (80 atoms): 1,635 s on 16 vCPUs (AMD EPYC).", "r²SCAN+rVV10 single point in VASP, after a rough start in RPBE, 8 runs (80 to 81 atoms): 174 to 352 s each on 32 vCPUs (AMD EPYC, Intel Xeon).", "search for the step's paths with the learned potential PET-MAD and D3(BJ), 2 runs (81 atoms): 2,056 to 2,438 s each on 16 vCPUs (AMD EPYC, Intel Xeon).", "starts for a second search with the learned potential PET-MAD and D3(BJ), 2 runs (81 atoms): 78 to 207 s each on 8 vCPUs (AMD EPYC).", "searches for saddles and their ends with a learned potential, and not DFT, 2 runs (81 atoms): 47 to 53 s each on one shared H100.", "search for the lowest product with the learned potential PET-MAD and D3(BJ), 2 runs (81 atoms): 170 to 254 s each on 16 vCPUs (AMD EPYC, Intel Xeon).", "r²SCAN+rVV10 relaxation in VASP, with the learned potential PET-MAD choosing the steps, 7 runs (80 to 81 atoms): 206 to 998 s each on 32 vCPUs (AMD EPYC, Intel Xeon).", "r²SCAN+rVV10 relaxation of a molecule in VASP, with the learned potential PET-MAD choosing the steps (1 atoms): 103 s on 8 vCPUs (AMD EPYC).", "r²SCAN+rVV10 single point of a molecule in VASP, after a rough start in RPBE (1 atoms): 146 s on 8 vCPUs (AMD EPYC).", "rev-vdW-DF2 single point of a molecule in VASP, after a rough start in RPBE (1 atoms): 72 s on 8 vCPUs (AMD EPYC).", "RPBE single point of a molecule in VASP, after a rough start in RPBE (1 atoms): 32 s on 8 vCPUs (Intel Xeon).", "HSE06-D3(BJ) single point of a molecule in VASP, after a rough start in RPBE (1 atoms): 55 s on 8 vCPUs (AMD EPYC).", "rev-vdW-DF2 single point in VASP, after a rough start in RPBE, 3 runs (80 to 81 atoms): 212 to 393 s each on 16 vCPUs (AMD EPYC).", "RPBE single point in VASP, after a rough start in RPBE, 3 runs (80 to 81 atoms): 184 to 244 s each on 16 vCPUs (AMD EPYC).", "HSE06-D3(BJ) single point in VASP, after a rough start in RPBE, 3 runs (80 to 81 atoms): 446 to 1,789 s each on 32 vCPUs (AMD EPYC, Intel Xeon).", "r²SCAN+rVV10 force constants by finite differences in VASP, 4 runs (80 to 81 atoms): 1,887 to 4,714 s each on 32 vCPUs (AMD EPYC, Intel Xeon).", "r²SCAN+rVV10 force constants by finite differences in VASP (1 atoms): 307 s on 8 vCPUs (AMD EPYC).", "search for open lines to the bond with the learned potential PET-MAD and D3(BJ) (81 atoms): 196 s on 16 vCPUs (AMD EPYC).", "r²SCAN+rVV10 search for a direct attack in VASP, with the learned potential PET-MAD choosing the steps, 5 runs (81 atoms): 985 to 18,321 s each on 32 vCPUs (AMD EPYC, Intel Xeon).", "search for an intact product with the learned potential PET-MAD and D3(BJ) (81 atoms): 309 s on 16 vCPUs (AMD EPYC)."]}